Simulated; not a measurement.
{"formula": "InAlP2", "space_group": "I-42d", "property": "relaxed structure and ground state", "method": {"name": "LDA", "program": "dft", "in_general": "The crystal is relaxed with density functional theory in a plane-wave PAW code, using LDA, the local density approximation, with spin. DFT starts from a learned potential's guess (PET-MAD or PET-OMat) where that lies near the starting structure, and from the starting structure too where the guess goes far. A few collinear magnetic orders are tried wherever a moment survives, and the relaxation keeps the starting symmetry unless such an order lowers it. All this is at 0 K, for perfectly ordered crystals, without zero-point energy, spin–orbit coupling, a Hubbard U or long-range dispersion forces.", "caveats": ["Its PAW files were made for PBE, and in tests two programs' LDA formation energies typically differed by 0.01 eV per atom, and by 0.02 in oxides.", "The real crystal is zinc blende with In and Al at random. This is an ordered model of it, of the chalcopyrite type."]}, "structure": {"cell": {"a": 5.625, "c": 11.22}, "sites": [["In", "4a", 0, 0, 0], ["Al", "4b", 0, 0, 0.5], ["P", "8d", 0.2759, 0.25, 0.125]], "relaxed_in": "LDA", "starting_structure": "a calculated one from the Alexandria database", "before_relaxation": {"space_group": "I-42d", "cell": {"a": 5.725, "c": 11.394}, "sites": [["In", "4a", 0, 0, 0], ["Al", "4b", 0, 0, 0.5], ["P", "8d", 0.2781, 0.25, 0.125]]}}, "values": {"volume_Å3_per_atom": 22.19, "density_g_per_cm3": 3.81, "formation_energy_eV_per_atom": -0.411, "band_gap_eV": 1.52, "least_direct_gap_eV": 1.52, "magnetic_order": "none"}, "notes_on_the_results": {"notes": ["Relaxed InAlP₂: space group I-42d, 8 atoms in the primitive cell, 22.19 Å³ per atom, 3.81 g/cm³", "Neighbours: In has 4 P at 2.52 Å [InP₄ tetrahedron]. Al has 4 P at 2.35 Å [AlP₄ tetrahedron]. P has 2 Al at 2.35 Å and 2 In at 2.52 Å. The shortest In–In distance is 3.97 Å, In–Al 3.97 Å and Al–Al 3.97 Å.", "Formation energy: −0.411 eV per atom, from tetragonal In (space group I4/mmm), fcc Al (space group Fm-3m) and black P (space group Cmce; measured enthalpies usually start from red P or else from white P, which lies higher).", "Magnetism: no moments survive from a start with parallel spins.", "Band gap (LDA): 1.52 eV, direct, at Γ."]}, "run_times": {"this_calculation": ["The learned potential PET-MAD, first guess at the structure, which DFT may not use (8 atoms): 18 s on 4 vCPUs (Intel Xeon).", "LDA single point, 2 runs (8 atoms): 4 s (75 k-points, spin-polarised) and 5 s (245 k-points) on 4 vCPUs (AMD EPYC).", "LDA relaxation (8 atoms, 75 k-points, 4 steps): 5 s on 4 vCPUs (AMD EPYC).", "LDA single point with band energies, 2 runs (8 atoms, 75 k-points): 5 s (bands at 11 k-points) and 6 s (bands at 38 k-points) on 4 vCPUs (AMD EPYC).", "Together these used 2.9 vCPU-minutes."]}}